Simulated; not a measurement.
{"formula": "Na3Ce2AgSe6", "space_group": "C2/m", "property": "electric field gradients and quadrupole couplings", "method": {"name": "r²SCAN+rVV10", "program": "dft", "known_error": "In our tests on 74 crystals, 83 quadrupole couplings of various elements lay typically 10% from the measured ones, and within 25% four times in five, though small ones can be far off."}, "notes": ["The gradients are for atoms at rest. Vzz is the tensor's principal value of largest size. A coupling is the size of eQVzz/h, for the isotope's tabulated quadrupole moment Q (Stone, IAEA, INDC(NDS)-0833, 2021). A site's number counts its element's sites in the structure's order.", "Spin–orbit coupling is left out, which can move the gradients at and beside Ce. In our tests it moved some heavy elements' by next to nothing, and Bi's in Bi₂Se₃ by over half.", "The remaining notes are on the crystal's structure and ground state.", "r²SCAN leaves the 4f electron of trivalent Ce at the Fermi level, which can make an insulator a metal. A partly filled 4f shell has several states in r²SCAN, and a calculation can end in one that is up to 0.1 eV per atom above the lowest.", "r²SCAN+rVV10 puts Cu's and Ag's filled d levels too high, so such a compound's gap is typically 0.6 to 1.1 eV too narrow, and can close."], "caution": "The crystal's structure or ground state is in some doubt; see the notes after the results.", "structure": {"cell": {"a": 7.162, "b": 12.384, "c": 7.244, "beta": 109.2}, "sites": [["Na", "2a", 0, 0, 0], ["Na", "4g", 0, 0.3386, 0], ["Ag", "2d", 0, 0.5, 0.5], ["Ce", "4h", 0, 0.1673, 0.5], ["Se", "4i", 0.236, 0, 0.7351], ["Se", "8j", 0.2497, 0.3291, 0.7352]], "relaxed_in": "r²SCAN+rVV10", "starting_structure": "a calculated one from the Alexandria database"}, "values": {"sites": {"Na1": {"Vzz_1e21_V_per_m2": -0.37, "asymmetry": 0.1, "Vzz_axis": "at 13° to its shortest bond (to Se)", "isotope": "23Na", "quadrupole_coupling_size_MHz": 0.923, "highest_NQR_line_MHz": 0.462}, "Na2": {"Vzz_1e21_V_per_m2": -0.2, "asymmetry": 0.78, "Vzz_axis": "at 43° to its shortest bond (to Se)", "isotope": "23Na", "quadrupole_coupling_size_MHz": 0.512, "highest_NQR_line_MHz": 0.281}, "Ag": {"Vzz_1e21_V_per_m2": 1.63, "asymmetry": 0.01}, "Ce": {"Vzz_1e21_V_per_m2": null}, "Se1": {"Vzz_1e21_V_per_m2": 5.44, "asymmetry": 0.21}, "Se2": {"Vzz_1e21_V_per_m2": 5.94, "asymmetry": 0.19}}}, "ground_state": {"method": "r²SCAN+rVV10", "program": "dft", "energy_above_hull_meV_per_atom": 25, "magnetic_order": "none"}, "notes_on_the_results": {"notes": ["In 10²¹ V/m², Vzz comes out as +1.84 (asymmetry 0.23) at Ce. That isn't given as a value, since the f shell may be partly filled, and this calculation can't be relied on for which of its orbitals are filled.", "The remaining notes are on the crystal's structure and ground state.", "Its Ce comes out tetravalent, with no moment, which is doubtful in a compound without N, O, F or Cl: in our tests Ce was trivalent in all 30 such compounds that had a gap and a measured structure, though most of their formulas ask for that. So the real crystal, if it exists, may have moments on Ce, and then a narrower gap or none, whatever the method's usual error."]}, "run_times": {"this_property": ["r²SCAN+rVV10 single point with electric field gradients (12 atoms, 135 k-points): 38 s on 16 vCPUs (Intel Xeon)."]}}